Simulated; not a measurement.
{"formula": "NbWNi6", "space_group": "Pmm2", "property": "electric field gradients and quadrupole couplings", "method": {"name": "r²SCAN", "program": "our DFT code", "known_error": "In our tests on 74 crystals, 83 quadrupole couplings of various elements lay typically 10% from the measured ones, and within 25% four times in five, though small ones can be far off."}, "notes": ["The gradients are for atoms at rest. Vzz is the tensor's principal value of largest size. A coupling is the size of eQVzz/h, for the isotope's tabulated quadrupole moment Q (Stone, IAEA, INDC(NDS)-0833, 2021). A site's number counts its element's sites in the structure's order.", "Spin–orbit coupling is left out, which can move the gradients at and beside W. In our tests it moved some heavy elements' by next to nothing, and Bi's in Bi₂Se₃ by over half.", "The gradient at Ni1, Ni2, Ni3 and Ni4 is less sure than the known error says. In our repeats of gradients over 0.3 × 10²¹ V/m² that passed our other checks, our DFT code's and VASP's sizes differed by over a quarter at 17 of 48 sites of Ni and 12 of 44 of Ir, against 4% of all others.", "We haven't compared a gradient at W with measurement, so the known error doesn't cover it."], "caution": "Some of these results are doubtful; see the notes after them.", "values": {"sites": {"Nb": {"Vzz_1e21_V_per_m2": 3.93, "asymmetry": 0.31, "Vzz_axis": "along b (towards a neighbouring Ni)", "isotope": "93Nb", "quadrupole_coupling_size_MHz": 30.4, "highest_NQR_line_MHz": 5.02}, "W": {"Vzz_1e21_V_per_m2": 7.9, "asymmetry": 0.76}, "Ni1": {"Vzz_1e21_V_per_m2": 5.73, "asymmetry": 0.4, "isotope": "61Ni", "quadrupole_coupling_size_MHz": 22.5, "highest_NQR_line_MHz": 11.5}, "Ni2": {"Vzz_1e21_V_per_m2": 4.27, "asymmetry": 0.11, "isotope": "61Ni", "quadrupole_coupling_size_MHz": 16.7, "highest_NQR_line_MHz": 8.38}, "Ni3": {"Vzz_1e21_V_per_m2": 0.75, "asymmetry": 0.98, "isotope": "61Ni", "quadrupole_coupling_size_MHz": 2.94, "highest_NQR_line_MHz": 1.69}, "Ni4": {"Vzz_1e21_V_per_m2": 1.49, "asymmetry": 0.65, "isotope": "61Ni", "quadrupole_coupling_size_MHz": 5.84, "highest_NQR_line_MHz": 3.12}}}, "structure": {"cell": {"a": 4.216, "b": 5.019, "c": 4.459}, "sites": [["Nb", "1a", 0, 0, 0], ["W", "1d", 0.5, 0.5, 0.3026], ["Ni", "1b", 0, 0.5, 0.9859], ["Ni", "1c", 0.5, 0, 0.3312], ["Ni", "2g", 0, 0.2559, 0.4924], ["Ni", "2h", 0.5, 0.254, 0.809]], "relaxed_in": "r²SCAN", "starting_structure": "a calculated one, made by putting other elements into a structure from the Materials Project or the Crystallography Open Database and relaxing it with the learned potential PET-OMat"}, "ground_state": {"method": "r²SCAN", "program": "our DFT code", "energy_above_hull_meV_per_atom": 0, "magnetic_order": "none"}, "notes_on_the_results": {"notes": ["By Löwdin's projections, Nb's d orbitals hold 4.49 electrons, and dxy + dx²−y² − (dxz + dyz)/2 − dz² is +0.06, with z along the axis of Vzz. These counts move charge from anions to cations, so they compare only between sites with like neighbours, and to about 0.03 electron. A positive imbalance makes Vzz more positive, but uneven p orbitals, which aren't counted, often outweigh it.", "At W, Ni1, Ni2, Ni3 and Ni4, a coarser mesh of k-points may change the gradient by up to a quarter, or by 0.04 × 10²¹ V/m² where it is small.", "Where the asymmetry is near 1, Vzz's sign and axis say little."]}, "run_times": {"this_property": ["Our DFT code, r²SCAN single point with electric field gradients, 2 runs (8 atoms): 36 s (1,980 k-points) and 55 s (4,004 k-points) on 16 vCPUs (AMD EPYC).", "Our DFT code, r²SCAN single point (8 atoms, 896 k-points): 71 s on 4 vCPUs (AMD EPYC).", "Together these used 29 vCPU-minutes."]}}